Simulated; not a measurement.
{"formula": "Er2Zn(SO4)2(TeO3)2", "space_group": "P-1", "property": "effective masses", "method": {"name": "r²SCAN without spin–orbit coupling or phonons, as the bare bands' conductivity masses, averaged over each edge's carriers at 300 K", "program": "Our DFT code and BoltzTraP2 26.3.1"}, "notes": ["A carrier's mass is the harmonic mean over directions.", "The distance to the next band is the least at one k-point, among the states within 0.1 eV of the edge.", "Spin–orbit coupling on its heavy atoms can change the masses markedly.", "Real 4f levels, which are left out, can lie within the gap, and then take the place of a band edge.", "Coordinates of k are in the reciprocal axes of the conventional cell.", "The remaining notes are on the crystal's structure and ground state.", "Er is calculated as trivalent, with its 4f electrons held in the core, so their moment and levels are left out. Its PAW file is pslibrary's, regenerated with an added f projector that was set by agreement with VASP.", "The gap in r²SCAN is usually too narrow, but the 4f levels that are left out, above all Pr's and Tb's, can really lie inside a wide gap, and make the real one narrower still.", "The ground state's values with spin–orbit coupling are our DFT code's without it, plus the changes that VASP finds in r²SCAN, since our DFT code can't add it with our PAW files that hold 4f electrons in the core."], "caution": "Some of these results are doubtful; see the notes after them.", "values": {"electron_mass_mₑ": 2.7, "electron_masses_by_direction_mₑ": {"at 5° from [11−1]": 1.2, "at 24° from [1−11]": 4.8, "at 4° from [1−1−1]": 15}, "electron_density_of_states_mass_mₑ": 3.7, "effective_density_of_conduction_states_at_300_K_per_cm3": 1.8e+20, "conduction_bottom_at": "zone-boundary point k = (0.5, −0.5, 0)", "distance_to_the_next_conduction_band_eV": 0.31, "hole_mass_mₑ": 5.1, "hole_masses_by_direction_mₑ": {"at 3° from a": 1.9, "at 16° from c": 36, "at 7° from the normal to the ac plane": 44}, "hole_density_of_states_mass_mₑ": 7.1, "effective_density_of_valence_states_at_300_K_per_cm3": 4.7e+20, "valence_top_at": "zone-boundary point k = (0, 0, 0.5)", "distance_to_the_next_valence_band_eV": 0.37}, "structure": {"cell": {"a": 5.221, "b": 7.757, "c": 8.036, "alpha": 64.29, "beta": 73.23, "gamma": 85.42}, "sites": [["Er", "2i", 0.0774, 0.2521, 0.5178], ["Zn", "1a", 0, 0, 0], ["Te", "2i", 0.4848, 0.7249, 0.1632], ["S", "2i", 0.2411, 0.7542, 0.7475], ["O", "2i", 0.1079, 0.5919, 0.7502], ["O", "2i", 0.1349, 0.7699, 0.9304], ["O", "2i", 0.1788, 0.926, 0.5857], ["O", "2i", 0.2466, 0.559, 0.3967], ["O", "2i", 0.2486, 0.923, 0.1696], ["O", "2i", 0.2778, 0.1949, 0.7448], ["O", "2i", 0.4678, 0.2677, 0.2882]], "relaxed_in": "r²SCAN", "starting_structure": "a calculated one from the Materials Project"}, "ground_state": {"method": "r²SCAN", "program": "our DFT code", "energy_above_hull_meV_per_atom": 0, "magnetic_order_without_4f_moments": "none"}, "notes_on_the_results": {"on_the_method": {"known_error": "We have no test on bands as narrow as its holes', whose masses depend strongly on the functional, and whose real carriers often hop as small polarons."}}, "run_times": {"this_property": ["Our DFT code, r²SCAN single point with band energies, 5 runs (21 atoms, 45 k-points): from 11 s (bands at 101 k-points) to 26 s (bands at 269 k-points) on 16 vCPUs, summing to 99 s.", "BoltzTraP2, band interpolation and Boltzmann transport (21 atoms, 5 bands, 637 irreducible k-points): 9 s on 4 vCPUs (AMD EPYC).", "Together these used 27 vCPU-minutes."]}}